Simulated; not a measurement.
{"formula": "Cs6AgAu2Br3", "space_group": "C2/m", "property": "relaxed structure and formation energy", "method": {"name": "r²SCAN+rVV10", "program": "our DFT code"}, "notes": ["A learned potential took the relaxation's first steps, and DFT finished it. No distortion of lower symmetry was looked for, except any that an order of spins or orbitals brings, so the crystal may be unstable against one.", "The values with spin–orbit coupling rest on a further run, with no atom moved. All the others leave it out. In our tests on six compounds, our DFT code and VASP differed by 0.01 eV per atom on average in the coupling's effect on the formation energy.", "The hull is built from a list of measured and predicted phases of these elements, in the same method. Most of those were relaxed by a learned potential and then loosely by DFT, which in a few left the potential's cell as it was.", "In our tests the cohesive energies of 22 transition metals missed by 0.4 eV per atom on average, and a compound carries its elements' errors in proportion.", "A label such as Cs1 counts that element's sites, in the structure's order.", "The formation energy is relative to bcc Cs, fcc Ag, fcc Au and solid Br₂.", "Our list of phases has no other structure of this formula, so none was compared.", "r²SCAN+rVV10 puts Cu's and Ag's filled d levels too high, so such a compound's gap is typically 0.6 to 1.1 eV too narrow, and can close."], "structure": {"cell": {"a": 8.811, "b": 15.262, "c": 8.948, "beta": 109.17}, "sites": [["Cs", "4i", 0.2562, 0, 0.7484], ["Cs", "8j", 0.2453, 0.33, 0.7464], ["Ag", "2a", 0, 0, 0], ["Au", "4g", 0, 0.3326, 0], ["Br", "2d", 0, 0.5, 0.5], ["Br", "4h", 0, 0.1639, 0.5]], "relaxed_in": "r²SCAN+rVV10", "before_relaxation": {"source": "a calculated one from the Alexandria database", "space_group": "C2/m", "cell": {"a": 9.089, "b": 15.744, "c": 9.174, "beta": 109.31}, "sites": [["Cs", "4i", 0.2536, 0, 0.7432], ["Cs", "8j", 0.2453, 0.3304, 0.7445], ["Ag", "2a", 0, 0, 0], ["Au", "4g", 0, 0.3334, 0], ["Br", "2d", 0, 0.5, 0.5], ["Br", "4h", 0, 0.1656, 0.5]]}}, "values": {"formation_energy_eV_per_atom": -1.036, "energy_above_hull_meV_per_atom": 106, "cohesive_energy_eV_per_atom": 2.69, "band_gap_eV": 1.98, "gap_is_direct": true, "least_direct_gap_eV": 1.98, "density_g_per_cm3": 4.5, "volume_Å3_per_atom": 47.35, "magnetic_order": "none", "formation_energy_with_spin_orbit_eV_per_atom": -1.012, "band_gap_with_spin_orbit_eV": 1.94, "least_direct_gap_with_spin_orbit_eV": 1.94, "dimensions_of_bonding": 3, "is_polar": false, "nearest_neighbours_Å": {"Cs–Br": 3.56, "Cs–Au": 3.61, "Cs–Ag": 3.67}, "neighbours": {"Cs1": "3 Br (1 at 3.56 and 2 at 3.61 Å), 2 Au at 3.61 Å and 1 Ag at 3.67 Å", "Cs2": "3 Br (1 at 3.58, 1 at 3.62 and 1 at 3.63 Å), 2 Au at 3.61 Å and 1 Ag at 3.68 Å", "Ag": "6 Cs (2 at 3.67 and 4 at 3.68 Å) [octahedron]", "Au": "6 Cs at 3.61 Å [octahedron]", "Br1": "6 Cs (2 at 3.56 and 4 at 3.62 Å) [BrCs₆ octahedron]", "Br2": "6 Cs (2 at 3.58, 2 at 3.61 and 2 at 3.63 Å) [BrCs₆ octahedron]"}, "lowest_mixture_of_other_formulas": [{"formula": "CsBr", "space_group": "Pm-3m", "share_of_atoms": 0.5, "formation_energy_eV_per_atom": -2.06, "structure_is_from": "the Materials Project"}, {"formula": "Cs5Au3", "space_group": "P4/ncc", "share_of_atoms": 0.267, "formation_energy_eV_per_atom": -0.253, "structure_is_from": "Alexandria"}, {"formula": "Cs5Au4", "space_group": "Pnma", "share_of_atoms": 0.15, "formation_energy_eV_per_atom": -0.295, "structure_is_by_analogy": true}, {"formula": "Ag", "share_of_atoms": 0.083}], "energy_above_that_mixture_meV_per_atom": 106}, "notes_on_the_results": {"notes": ["No moments survive from a start with parallel spins.", "The band gap is direct, at the zone-boundary point k = (0, 0, 0.5). Here k is in the reciprocal axes of the conventional cell."], "on_the_method": {"known_error": "On compounds with a large volume per atom in our tests, it missed measured formation enthalpies by 0.06 eV per atom and volumes by 1.7% on average. Its competing phases and elements may have used any of our builds. Put on one zero, their energies agreed within 0.13 meV per atom in nine of ten, but about one magnetic run in fifty ended in another state."}}, "run_times": {"relaxation_and_ground_state": ["The learned potential PET-MAD, first guess at the structure, which DFT may not use (12 atoms): 10 s on 4 vCPUs (Intel Xeon).", "Our DFT code, r²SCAN+rVV10 single point (12 atoms, 3×3×3 k-mesh, spin-polarised): 10 s on 16 vCPUs (Intel Xeon).", "Our DFT code, r²SCAN+rVV10 single point (12 atoms, 18 k-points): 11 s on 4 vCPUs (Intel Xeon).", "Our DFT code, r²SCAN+rVV10 relaxation, 2 runs (12 atoms): 13 s (80 k-points, 2 steps) and 17 s (3×3×3 k-mesh, 6 steps) on 16 vCPUs (Intel Xeon).", "Our DFT code, r²SCAN+rVV10 single point with band energies, 2 runs (12 atoms, 3×3×3 k-mesh): 16 s (bands at 49 k-points) and 18 s (bands at 20 k-points) on 16 vCPUs (Intel Xeon).", "Our DFT code, r²SCAN+rVV10+SOC single point with band energies (12 atoms, 18 k-points, bands at 8 k-points): 17 s on 16 vCPUs (Intel Xeon).", "Together these used 26 vCPU-minutes."]}}